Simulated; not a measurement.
{"formula": "La2Cu3AuAs4", "space_group": "P-4m2", "property": "relaxed structure and formation energy", "method": {"name": "r²SCAN", "program": "dft", "known_error": "On compounds other than oxides and halides in our tests, it missed measured formation enthalpies by 0.06 eV per atom and volumes by 1.6% on average. Its competing phases and elements may have used any of our builds. Put on one zero, their energies agreed within 0.13 meV per atom in nine of ten, but about one magnetic run in fifty ended in another state."}, "notes": ["A learned potential took the relaxation's first steps, and DFT finished it. No distortion of lower symmetry was looked for, except any that an order of spins or orbitals brings, so the crystal may be unstable against one.", "The values with spin–orbit coupling rest on a further run, with no atom moved. All the others leave it out.", "The hull is built from a list of measured and predicted phases of these elements, in the same method. Most of those were relaxed by a learned potential and then loosely by DFT, which in a few left the potential's cell as it was.", "In our tests the cohesive energies of 22 transition metals missed by 0.4 eV per atom on average, and a compound carries its elements' errors in proportion.", "The states at the Fermi level are averaged over about 0.1 eV.", "A label such as Cu1 counts that element's sites, in the structure's order.", "The formation energy is relative to double hcp La, fcc Cu, fcc Au and black As (not its usual form).", "Our list of phases has no other structure of this formula, so none was compared."], "structure": {"cell": {"a": 4.435, "c": 9.792}, "sites": [["La", "2g", 0, 0.5, 0.2577], ["Cu", "1a", 0, 0, 0], ["Cu", "2g", 0, 0.5, 0.6126], ["Au", "1b", 0.5, 0.5, 0], ["As", "1c", 0.5, 0.5, 0.5], ["As", "1d", 0, 0, 0.5], ["As", "2g", 0, 0.5, 0.8555]], "relaxed_in": "r²SCAN", "before_relaxation": {"source": "a calculated one from the Alexandria database", "space_group": "P-4m2", "cell": {"a": 4.454, "c": 9.876}, "sites": [["La", "2g", 0, 0.5, 0.2584], ["Cu", "1a", 0, 0, 0], ["Cu", "2g", 0, 0.5, 0.6135], ["Au", "1b", 0.5, 0.5, 0], ["As", "1c", 0.5, 0.5, 0.5], ["As", "1d", 0, 0, 0.5], ["As", "2g", 0, 0.5, 0.855]]}}, "values": {"formation_energy_eV_per_atom": -0.727, "energy_above_hull_meV_per_atom": 79, "cohesive_energy_eV_per_atom": 4.17, "band_gap_eV": 0.0, "states_at_fermi_level_per_eV_per_atom": 0.15, "unenhanced_sommerfeld_coefficient_mJ_per_K2_per_mol_of_atoms": 0.35, "density_g_per_cm3": 8.32, "volume_Å3_per_atom": 19.26, "magnetic_order": "none", "formation_energy_with_spin_orbit_eV_per_atom": -0.73, "band_gap_with_spin_orbit_eV": 0.0, "states_at_fermi_level_with_spin_orbit_per_eV_per_atom": 0.15, "dimensions_of_bonding": 3, "is_polar": false, "nearest_neighbours_Å": {"Cu–As": 2.38, "Au–As": 2.63, "La–As": 3.25}, "neighbours": {"La": "8 As (4 at 3.25 and 4 at 3.33 Å), 7 Cu (2 at 3.36, 4 at 3.38 and 1 at 3.48 Å) and 2 Au at 3.36 Å [1 more As at 3.94 Å]", "Cu1": "4 As at 2.63 Å, 4 Au at 3.14 Å and 4 La at 3.36 Å [CuAs₄ tetrahedron, angles 107 to 115°]", "Cu2": "5 As (1 at 2.38 and 4 at 2.48 Å) and 5 La (4 at 3.38 and 1 at 3.48 Å) [distorted CuAs₅ square pyramid]", "Au": "4 As at 2.63 Å, 4 Cu at 3.14 Å and 4 La at 3.36 Å [AuAs₄ tetrahedron, angles 107 to 115°]", "As1 and As2": "4 Cu at 2.48 Å and 4 La at 3.25 Å", "As3": "3 Cu (1 at 2.38 and 2 at 2.63 Å), 2 Au at 2.63 Å and 4 La at 3.33 Å"}, "shortest_distances_of_other_pairs_Å": {"Cu–Cu": 3.83}, "lowest_mixture_of_other_formulas": [{"formula": "LaCuAs2", "space_group": "Fmm2", "share_of_atoms": 0.8, "formation_energy_eV_per_atom": -0.994, "structure_is_by_analogy": true}, {"formula": "CuAu", "space_group": "P4/mmm", "share_of_atoms": 0.2, "formation_energy_eV_per_atom": -0.055, "structure_is_from": "the Materials Project"}], "energy_above_that_mixture_meV_per_atom": 79}, "notes_on_the_results": {"notes": ["Through its 8 As, La shares faces with 4 La and 5 Cu, edges with 4 La, 2 Cu and 2 Au, and corners with 4 La, 8 Cu and 4 Au. Through its 4 As, Cu1 shares edges with 4 La and 4 Au, and corners with 8 La and 8 Cu (Cu–As–Cu 115 to 123°). Through its 5 As, Cu2 shares faces with 5 La, edges with 4 Cu, and corners with 4 La, 6 Cu (Cu–As–Cu 123 to 127°) and 2 Au. Through its 4 As, Au shares edges with 4 La and 4 Cu, and corners with 8 La, 4 Cu and 4 Au (Au–As–Au 115°).", "No lower state came from starting with parallel spins."]}, "run_times": {"relaxation_and_ground_state": ["The learned potential PET-MAD, first guess at the structure, which DFT may not use (10 atoms): 15 s on 4 vCPUs (AMD EPYC).", "r²SCAN single point, 5 runs (10 atoms): from 13 s (192 k-points, light settings) to 37 s (486 k-points) on 4 vCPUs, summing to 2.1 min.", "r²SCAN relaxation (10 atoms, 196 k-points, 5 steps): 32 s on 4 vCPUs (Intel Xeon).", "r²SCAN single point with band energies (10 atoms, 256 k-points, bands at 126 k-points): 12 s on 16 vCPUs (AMD EPYC).", "r²SCAN single point with density of states (10 atoms, 147 k-points, 1,176-point k-mesh for the density of states): 12 s on 16 vCPUs (AMD EPYC).", "r²SCAN+SOC single point with density of states (10 atoms, 147 k-points, 1,176-point k-mesh for the density of states): 37 s on 16 vCPUs (AMD EPYC).", "Together these used 28 vCPU-minutes."]}}